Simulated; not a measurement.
{"reaction": "SiH3(NMe2) → SiH2(NMe2) + H", "what": "Loss of H from (dimethylamino)silane as a radical, in the gas", "ligands": {"NMe2": "dimethylamido"}, "about": "Each species is calculated as one uncharged molecule in vacuum, in its lowest form found, whatever its form in a real solid, liquid or vapour. Molecules are chosen to fill series, and some have never been made.", "series": ["Loss of H from MH3(NMe2) as a radical, in the gas", "Loss of X from Si(NMe2)X3 as a radical, in the gas", "Loss of H from SiH3Z as a radical, in the gas", "Loss of H from SiHₙ(NMe2)₄₋ₙ as a radical, in the gas"], "method": {"program": "The DFT code, in Gaussian basis sets, with all electrons and scalar relativity (X2C).", "structures": "Shapes, conformers and spins were searched with the learned potential OrbMol-v2. The lowest few of each spin were then relaxed in PBE0-D3(BJ), which also gave the harmonic vibrations. That used x2c-TZVPPall on C and H, and the energies' basis on other atoms.", "energies": "Single points on those structures, each with a search for lower electronic states, in x2c-TZVPPall (quadruple zeta from K on) with added diffuse functions, and with no counterpoise correction. Open shells are unrestricted, and so is a singlet where that lowers it. Each species has the spin that is lowest in ωB97M-V, which is the main method. ωB97M(2) is a double hybrid.", "CCSD(T)": "On restricted Hartree–Fock orbitals, in x2c-TZVPPall, plus MP2's change on going to x2c-QZVPPall with added diffuse functions. Hf to Hg instead have cc-pwCVTZ-PP and cc-pwCVQZ-PP, with core potentials. The valence is correlated, with any shells just under it, and the rest is frozen. It isn't extrapolated to a complete basis.", "thermal_terms": "An ideal gas at 1 bar, of rigid rotors with PBE0-D3(BJ)'s unscaled harmonic vibrations. The entropy of modes under about 100 cm⁻¹ is damped by Grimme's formula. Only one conformer counts, so entropies and free energies of floppy molecules are rough. All the methods share these terms, and the spin–orbit shift.", "charges_and_bond_orders": "Intrinsic charges and spin populations come from the DFT code's own form of intrinsic atomic orbitals, and bond orders are Wiberg–Mayer indices in similar orbitals.", "spin_orbit_coupling": "Only degenerate radicals' first-order lowering is counted, from their PBE0 orbitals, or for a free atom from the DFT code's built-in PBE atom."}, "check_against_measurements": "On 36 measured main-group bond enthalpies (nearly all to H, halogens or alkyls, and none of them to Ga or In), ωB97M-V is off by a mean of 10 kJ/mol (3.1%), and passes the marks that were set beforehand. Its changes between like molecules are 18% off, and 40 of the 40 clear ones have the right sign. The other methods' mean errors are PBE0-D3(BJ) 4.7% on 39, r²SCAN-D4 5.4% on 39, ωB97M(2) 3.3%, CCSD(T) 3.3% on 38. Cases that the two ωB97M functionals were probably fitted to don't count for those.", "check_of_the_search": "Of 139 random reactions that were searched again, with 2.5 times the effort and other random starts, 0 of 263 species and 2 of 32 saddles came out over 4 kJ/mol lower. The largest fall in a barrier was 41 kJ/mol (13%). The reaction enthalpies moved by a mean of 0.1 kJ/mol (0.04%). That leaves out 1 whose repeat hadn't ended.", "products_less_reactants": {"enthalpy_at_298_K_kJ_per_mol": {"ωB97M-V": 374.4, "PBE0-D3(BJ)": 351.0, "r²SCAN-D4": 351.1, "ωB97M(2)": 374.4, "CCSD(T)": 373.1}, "agreement": "The 5 values agree on its sign. They span 23 kJ/mol, or 6% of ωB97M-V's.", "its_parts_kJ_per_mol": {"ωB97M-V electronic energy": 393.4, "spin–orbit shift": 0.0, "PBE0-D3(BJ) zero-point energy": -24.6, "heating to 298 K": 5.6}, "PBE0-D3(BJ)_entropy_at_298_K_J_per_mol_K": 115, "ωB97M-V_Gibbs_energy_at_1_bar_kJ_per_mol": {"298 K": 340, "500 K": 316, "700 K": 290}, "D3(BJ)_dispersion's_part_of_PBE0's_value_kJ_per_mol": 0.7}, "the_broken_bond_in_PBE0-D3(BJ)": {"ligand": "H", "distances_Å": {"Si–H": 1.497}, "bond_order": 0.89, "relaxed_force_constant_N_per_m": 265, "ligand's_intrinsic_charge_e": -0.17, "ligand's_Bader_charge_e": -0.69, "electronic_energy_to_part_the_unrelaxed_fragments_kJ_per_mol": 370, "their_relaxation_afterwards_kJ_per_mol": {"the rest": -1, "the ligand": 0}}, "ceilings_on_the_rate": {"method": "A rough ceiling, as no path was searched: the equilibrium constant, times the rate at which the two products would rejoin if every collision of hard spheres 5 Å across did so, and at most kT/h. A barrier to rejoining, a change of spin or the need to line up makes the real rate lower, perhaps by powers of ten. It's the forward rate alone, in the high-pressure limit, so a small molecule at a reactor's pressure can be far slower, and a surface far faster. The rates aren't checked against measurements, and an error of 10 kJ/mol changes one 8-fold at 300 °C. The methods share their entropies, whose error can be tenfold too, and isn't in the spread.", "200 °C": {"log10_of_the_rate_per_s": {"ωB97M-V": -24.6, "PBE0-D3(BJ)": -22.0, "r²SCAN-D4": -22.1, "ωB97M(2)": -24.6, "CCSD(T)": -24.5}, "spread_across_methods_in_powers_of_ten": 2.6, "in_ωB97M-V": {"set_by": "the products' parting", "ΔH_kJ_per_mol": 377, "log10_of_the_prefactor_of_exp(−ΔH/RT)_per_s": 17.0}}, "300 °C": {"log10_of_the_rate_per_s": {"ωB97M-V": -17.4, "PBE0-D3(BJ)": -15.3, "r²SCAN-D4": -15.3, "ωB97M(2)": -17.4, "CCSD(T)": -17.3}, "spread_across_methods_in_powers_of_ten": 2.1, "in_ωB97M-V": {"set_by": "the products' parting", "ΔH_kJ_per_mol": 378, "log10_of_the_prefactor_of_exp(−ΔH/RT)_per_s": 17.1}}, "400 °C": {"log10_of_the_rate_per_s": {"ωB97M-V": -12.3, "PBE0-D3(BJ)": -10.5, "r²SCAN-D4": -10.5, "ωB97M(2)": -12.3, "CCSD(T)": -12.2}, "spread_across_methods_in_powers_of_ten": 1.8, "in_ωB97M-V": {"set_by": "the products' parting", "ΔH_kJ_per_mol": 379, "log10_of_the_prefactor_of_exp(−ΔH/RT)_per_s": 17.1}}}, "species": [{"species": "SiH3(NMe2)", "name": "(dimethylamino)silane", "formula": "C2H9NSi", "spin": "singlet", "starts_relaxed": {"by the learned potential": 16, "by DFT, until clearly higher": 1}, "in_PBE0-D3(BJ)": {"bonds_to_the_centre": [{"ligand": "H", "count": 2, "distances_Å": {"Si–H": 1.485}, "bond_order": 0.95, "relaxed_force_constant_N_per_m": 281, "ligand's_intrinsic_charge_e": -0.14}, {"ligand": "H", "count": 1, "distances_Å": {"Si–H": 1.497}, "bond_order": 0.89, "relaxed_force_constant_N_per_m": 265, "ligand's_intrinsic_charge_e": -0.17}, {"ligand": "NMe2", "count": 1, "distances_Å": {"Si–N": 1.717}, "bond_order": 0.89, "relaxed_force_constant_N_per_m": 412, "ligand's_intrinsic_charge_e": -0.34}], "angles_degrees": {"H–Si–H": [107, 111], "H–Si–N": [108, 115]}, "centre's_charge_e": {"intrinsic": 0.79, "Bader": 2.82}, "dipole_moment_D": 0.99, "highest_filled_level_eV": -6.41, "orbital_gap_eV": 6.18, "zero_point_energy_kJ_per_mol": 281.1, "entropy_at_298_K_J_per_mol_K": 327, "strongest_harmonic_infrared_bands_[cm⁻¹,km/mol]": [[968, 325], [2151, 180], [2220, 212], [2979, 172], [3036, 86]], "atoms_Å": "Si 0.000 0.000 0.000; H 1.005 0.355 1.035; H -0.252 1.139 -0.920; H 0.577 -1.113 -0.817; C -2.717 -0.408 0.069; N -1.474 -0.368 0.800; C -1.480 -1.180 1.992; H -3.546 -0.082 0.707; H -2.961 -1.416 -0.300; H -2.676 0.263 -0.791; H -0.539 -1.070 2.533; H -1.625 -2.249 1.778; H -2.289 -0.866 2.663"}}, {"species": "SiH2(NMe2)", "name": "(dimethylamido)dihydridosilicon", "formula": "C2H8NSi", "spin": "doublet", "⟨S²⟩_in_ωB97M-V": 0.753, "starts_relaxed": {"by the learned potential": 24, "by DFT, until clearly higher": 1}, "in_PBE0-D3(BJ)": {"bonds_to_the_centre": [{"ligand": "H", "count": 2, "distances_Å": {"Si–H": 1.495}, "bond_order": 0.95, "relaxed_force_constant_N_per_m": 264, "ligand's_intrinsic_charge_e": -0.12}, {"ligand": "NMe2", "count": 1, "distances_Å": {"Si–N": 1.723}, "bond_order": 1.04, "relaxed_force_constant_N_per_m": 410, "ligand's_intrinsic_charge_e": -0.26}], "angles_degrees": {"H–Si–H": [111], "H–Si–N": [107]}, "centre's_charge_e": {"intrinsic": 0.5, "Bader": 2.04}, "centre's_intrinsic_spin_population": 0.74, "dipole_moment_D": 1.63, "highest_filled_level_eV": -5.09, "orbital_gap_eV": 3.31, "zero_point_energy_kJ_per_mol": 256.6, "entropy_at_298_K_J_per_mol_K": 327, "strongest_harmonic_infrared_bands_[cm⁻¹,km/mol]": [[1032, 91], [2132, 100], [2169, 159], [2996, 167], [3042, 76]], "atoms_Å": "Si 0.000 0.000 0.000; H -0.045 0.466 1.420; H -0.765 0.928 -0.887; C 2.017 0.151 -1.888; N 1.647 0.091 -0.497; C 2.724 -0.305 0.376; H 2.362 -0.820 -2.267; H 2.828 0.873 -2.035; H 1.168 0.471 -2.494; H 2.389 -0.316 1.414; H 3.557 0.403 0.297; H 3.111 -1.303 0.130"}}, {"species": "H", "name": "hydrogen atom", "formula": "H", "smiles": "[H]", "spin": "doublet", "⟨S²⟩_in_ωB97M-V": 0.75}], "run_times": ["search over shapes, conformers and spins, with the learned potential OrbMol-v2, 2 runs (12 to 13 atoms): 16 to 31 s each on 4 vCPUs (AMD EPYC).", "PBE0-D3(BJ) relaxations and vibrations, in the DFT code, 3 runs (1 to 13 atoms): 4 to 87 s each on 4 vCPUs (AMD EPYC, Intel Xeon).", "single points in four functionals, with PBE0's charges and bond orders, in the DFT code, 3 runs (1 to 13 atoms): 7 to 57 s each on 4 vCPUs (AMD EPYC, Intel Xeon).", "CCSD(T) in a triple-zeta basis, and MP2 in a quadruple-zeta one, in the DFT code (13 atoms): 14 s on 16 vCPUs (AMD EPYC).", "CCSD(T) in a triple-zeta basis, and MP2 in a quadruple-zeta one, in the DFT code (12 atoms): 93 s on 8 vCPUs (AMD EPYC).", "CCSD(T) in a triple-zeta basis, and MP2 in a quadruple-zeta one, in the DFT code (1 atoms): 2 s on 4 vCPUs (AMD EPYC).", "PBE0-D3(BJ) single points of the two unrelaxed fragments, in the DFT code (12 atoms): 5 s on 4 vCPUs (AMD EPYC)."]}